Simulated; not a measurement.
{"formula": "KInPuCl5", "space_group": "P-1", "property": "orbital make-up of the electronic states", "method": {"name": "r²SCAN+U (U = 1 eV on Pu), with Löwdin's projections of the states", "program": "dft", "known_error": "We haven't tested it with a U on an f shell, and without a U another choice of orbitals often changes a share by 10 to 60% of itself, and typically moves a centre by 0.1 eV, or by 0.3 for an early metal's d and 0.7 for a metal's p."}, "notes": ["The DFT code projects the states on free atoms' orbitals, made orthogonal by Löwdin's method, and our own script averages over energy, so counts and shares are approximate.", "A shell's centre is the mean energy of the middle 80% of its filled states, over all its element's atoms, and its marks are the means around their 10% and 90% points. Its count includes its share of the bonds, so a formally empty shell has one too.", "Energies are from the valence-band top, and states are counted down to −12 eV, or −17 for K 3p, In 5s, In 5p, Pu 6d and Cl 3p. A shell may have gaps between its marks, so its centre is a mean and needn't be a level. Weight in a distant band can pull a mark far out, and the centre too.", "The U lowers the filled states of the shell that it acts on and raises the empty ones, so these figures depend on its size.", "In reality the 5f states of Pu are much changed by spin–orbit coupling and by correlation, which are left out, so their figures are only a rough guide.", "The shares of the highest filled and the lowest empty state are means over any states that are degenerate with them. Those within 0.3 eV can differ, since a flatter band nearby can outweigh that state.", "The rest of the states lies in shells that aren't named, such as most elements' outer s, or in no orbital, as between the atoms. Most metals' empty p shells aren't projected on, so their neighbours' counts and shares take in part of that weight.", "The d shell of Pu is wide enough to take in part of the neighbours' states, so its weight in the filled states can be too high.", "These states are calculated without spin–orbit coupling, which would split In 5p.", "The remaining notes are on the crystal's structure and ground state.", "With spin–orbit coupling a gap in r²SCAN+U is usually too narrow, so it needn't be nearer the real one than the gap without.", "r²SCAN+U can choose the wrong magnetic order, or give one to a crystal that really has none."], "caution": "The crystal's structure or ground state is in some doubt; see the notes after the results.", "values": {"filled_shells": {"K 3p": {"electrons_per_atom": 6.0, "centre_eV": -12.8, "lower_mark_eV": -12.9, "upper_mark_eV": -12.7}, "In 5s": {"electrons_per_atom": 1.9, "centre_eV": -2.18, "lower_mark_eV": -4.5, "upper_mark_eV": -0.6}, "In 5p": {"electrons_per_atom": 0.7, "centre_eV": null, "lower_mark_eV": null, "upper_mark_eV": -0.9}, "Pu 6d": {"electrons_per_atom": 1.8, "centre_eV": null, "lower_mark_eV": null, "upper_mark_eV": -2.6}, "Pu 5f": {"electrons_per_atom": 5.2, "centre_eV": -0.61, "lower_mark_eV": -2.3, "upper_mark_eV": 0.0}, "Cl 3p": {"electrons_per_atom": 5.5, "centre_eV": -2.77, "lower_mark_eV": -3.8, "upper_mark_eV": -1.9}}, "shares_within_0.3_eV_of_the_valence_band_top_percent": {"Pu 5f": 89, "Cl 3p": 7, "In 5s": 2, "the rest": 1}, "shares_within_0.3_eV_of_the_conduction_band_bottom_percent": {"Pu 5f": 92, "Cl 3p": 6, "the rest": 2}, "shares_of_the_highest_filled_state_percent": {"Pu 5f": 95, "Cl 3p": 4, "the rest": 1}, "shares_of_the_lowest_empty_state_percent": {"Pu 5f": 94, "Cl 3p": 4, "the rest": 2}, "other_spins_edge_below_the_valence_band_top_eV": 0.6, "other_spins_edge_above_the_conduction_band_bottom_eV": 1.55, "top_and_bottom_have_opposite_spins": false}, "structure": {"cell": {"a": 7.384, "b": 7.909, "c": 10.812, "alpha": 111.65, "beta": 90.01, "gamma": 111.13}, "sites": [["K", "2i", 0.3078, 0.6675, 0.1615], ["In", "2i", 0.3232, 0.6377, 0.6772], ["Pu", "1a", 0, 0, 0], ["Pu", "1b", 0, 0, 0.5], ["Cl", "2i", 0.0879, 0.677, 0.4254], ["Cl", "2i", 0.1071, 0.6853, 0.912], ["Cl", "2i", 0.1043, 0.0265, 0.2576], ["Cl", "2i", 0.3705, 0.2578, 0.0296], ["Cl", "2i", 0.37, 0.2624, 0.6174]], "relaxed_in": "r²SCAN+U (U = 1 eV on Pu)", "starting_structure": "a calculated one from the Alexandria database"}, "ground_state": {"method": "r²SCAN+U", "program": "dft", "energy_above_hull_meV_per_atom": 47, "magnetic_order": "ferromagnetic", "kind_of_order_is_decided_in_this_method": false}, "notes_on_the_results": {"notes": ["Part of In 5p lies far down, among the s bands, which pull its lower mark down to −14.9 eV, and can pull its centre too, which comes out at −4.43 eV, so neither is given as a value.", "Part of Pu 6d lies far down, among the s bands, which pull its lower mark down to −15.1 eV, and can pull its centre too, which comes out at −5.87 eV, so neither is given as a value.", "The highest energy at which K 3p holds most of the states is −12.72 eV, and the next band begins 8.05 eV above that.", "The remaining notes are on the crystal's structure and ground state.", "The ground state's moments on plutonium are the spins alone, without the orbital moments that spin–orbit coupling brings. The real moments on plutonium, and their order, may be quite different, or they may vanish.", "The magnetic order is undecided, since the lowest states are too close to rank with confidence.", "The electrons with a U may settle in several states, and this is the lowest that a search found in this cell."]}, "run_times": {"this_property": ["r²SCAN+U single point with density of states (16 atoms, 48 k-points, 384-point k-mesh for the density of states, spin-polarised): 4.1 min on 16 vCPUs (Intel Xeon)."]}}